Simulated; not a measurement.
{"material": "NiAl(110) on MgF₂(100) (rutile structure)", "family": "metal films on oxides and halides", "design": {"metal": "NiAl(110)", "substrate": "MgF2(100)"}, "interface": "NiAl(110) on MgF₂(100) (rutile structure)", "metal_structure": "caesium chloride", "model": "A clean film on a clean face, at 0 K. It is strained to a common cell with at least six of its atoms to a layer, and never to a smaller one or a multiple of that, even where the two lattices match, so it usually meets the face at many different sites. The work of adhesion is the work to part them, or twice the metal's surface energy if that is less. The contact angle follows from it by the Young–Dupré equation.", "method": "r²SCAN+rVV10 with PAW at 450 eV, in the DFT code. The learned potential PET-MAD searched for the face's reconstruction and the film's placing, and DFT relaxed the lowest that it found, with the ceramic's lower half held and the film's outer layers rigid. There is no dipole correction. Each material's crystal and surface energy, and an insulator's band edges, were calculated once beforehand, and aren't among this design's timed runs.", "check_against_measurements": {"summary": "The work of adhesion was compared with published wetting, mostly read at second hand (Harding 1970, Ogino 1973, Li 1992, Gladkikh 2015, and others). Nearly all is of liquid drops, whose works were divided by 0.78, the median ratio of the liquids' measured tensions to the calculated surface energies. On 46 pairs, changes were 0.73 J/m² off, against 0.84 for predicting none, but changes of substrate alone were no better than predicting none, and Fe, Co and Ni on silica came out about 1 J/m² too low. So the least change is supported only for a change of metal. A single contact angle, fitted to all pairs, does better, at 0.60. Pairs that reacted in the laboratory were left out, though some are allowed here, such as Ti on MgO. The angle was not scored, and the height and the barrier are unchecked. Three pairs that were found later, on Y₂O₃ and BaTiO₃, were missed by 0.4 to 0.6 J/m², and leave those figures nearly as they are. Only 16 of the listed crystals were compared, so the rest are unchecked, as are films of Sb, Bi and compounds.", "properties": {"work of adhesion": {"bar": "missed, with an error in a change of 0.73 J/m² where at most 0.45 was allowed, and 73% of signs right where 80% were needed", "least_change_taken_as_resolved": "0.8 J/m²"}}, "failed": {"a work of adhesion's change between two substrates": "an error in a change of 0.68 J/m², against a bar of 0.45 and 0.60 for predicting no change"}}, "warnings": ["The film is perfectly ordered, and none of its elements is let gather at a face. Its contact angle is only formal."], "work_of_adhesion_J_per_m2": 0.33, "work_to_part_J_per_m2": 0.33, "work_to_part_before_sides_relax_J_per_m2": 0.54, "work_to_part_by_PET_MAD_J_per_m2": 0.12, "given_back_as_sides_relax_J_per_m2": {"film": 0.04, "ceramic": 0.16}, "contact_angle_degrees": 146, "metal_surface_energy_J_per_m2": 2.0, "ceramic_surface_energy_mean_of_both_faces_J_per_m2": 1.01, "first_layer_above_highest_ceramic_atom_angstrom": 2.19, "first_layer_to_nearest_ceramic_atom": {"Al–F": {"least_angstrom": 1.98, "mean_angstrom": 2.81, "film_atoms": 6, "film_atoms_near_the_least": 2, "near_means_within_angstrom": 0.35}, "Al–Mg": {"least_angstrom": 3.3, "mean_angstrom": 3.43, "film_atoms": 6, "film_atoms_near_the_least": 5, "near_means_within_angstrom": 0.35}, "Ni–F": {"least_angstrom": 2.48, "mean_angstrom": 3.02, "film_atoms": 6, "film_atoms_near_the_least": 3, "near_means_within_angstrom": 0.35}, "Ni–Mg": {"least_angstrom": 3.35, "mean_angstrom": 3.53, "film_atoms": 6, "film_atoms_near_the_least": 5, "near_means_within_angstrom": 0.35}}, "in_the_top_angstrom_of_a_cell_of_the_bare_face": "1 F and 1 Mg", "area_angstrom2": 69.9, "film_principal_strains": [0.0461, -0.0348], "angle_as_laid_between_film_shortest_in_plane_bond_and_face_shortest_repeat_degrees": 0.0, "k_mesh": [5, 2, 1], "electron_barrier_with_HSE06_edges_eV": 2.71, "ceramic_HSE06_gap_on_its_mesh_eV": 9.54, "barrier_range_over_the_middle_atoms_eV": 0.27, "barrier_definition": "The bulk's HSE06 conduction edge, lined up on the electrostatic potential at the slab's middle atoms, less the slab's r²SCAN+rVV10 Fermi level. The range is the span of those atoms' line-ups. That span is between single sites of a thin, relaxed slab, and isn't the mean's error. In 173 test designs the innermost atoms alone moved the mean by at most about 0.25 eV.", "bulk_HSE06_and_r2SCAN_edges_seconds_on_16_CPUs": 7, "crystals": ["NiAl is indexed in Pm-3m, with a = 2.857 Å, as DFT relaxed it. It started from the Crystallography Open Database's entry 9008802, which PET-MAD relaxed first."], "structure_relaxed_by_PET_MAD": {"cell_angstrom": [[-4.604, 3.038, 0.0], [-9.209, -9.115, 0.0], [0.0, 0.0, 28.163]], "elements": ["F", "F", "F", "F", "F", "Mg", "Mg", "Mg", "Mg", "Mg", "F", "F", "F", "F", "F", "F", "F", "F", "F", "F", "Mg", "Mg", "Mg", "Mg", "Mg", "F", "F", "F", "F", "F", "F", "F", "F", "F", "F", "Mg", "Mg", "Mg", "Mg", "Mg", "F", "F", "F", "F", "F", "F", "F", "F", "F", "F", "Mg", "Mg", "Mg", "Mg", "Mg", "F", "F", "F", "F", "F", "Al", "Al", "Al", "Al", "Al", "Al", "Ni", "Ni", "Ni", "Ni", "Ni", "Ni", "Al", "Al", "Al", "Al", "Al", "Al", "Ni", "Ni", "Ni", "Ni", "Ni", "Ni", "Al", "Al", "Al", "Al", "Al", "Al", "Ni", "Ni", "Ni", "Ni", "Ni", "Ni", "Al", "Al", "Al", "Al", "Al", "Al", "Ni", "Ni", "Ni", "Ni", "Ni", "Ni"], "positions_angstrom": [[-12.186, -6.079, 5.5], [-7.582, -3.041, 5.5], [-7.582, -6.079, 5.5], [-2.977, -0.003, 5.5], [-7.582, -0.003, 5.5], [-11.575, -4.56, 6.459], [-6.971, -1.522, 6.459], [-6.971, -4.56, 6.459], [-2.367, 1.516, 6.459], [-2.367, -1.522, 6.459], [-10.506, -6.078, 7.314], [-5.902, -3.04, 7.314], [-10.506, -3.04, 7.314], [-1.298, -0.002, 7.314], [-5.902, -0.002, 7.314], [-8.266, -7.597, 7.907], [-8.266, -1.52, 7.907], [-8.266, -4.559, 7.907], [-3.661, 1.518, 7.907], [-3.661, -1.52, 7.907], [-9.207, -6.077, 8.783], [-4.603, -3.039, 8.783], [-9.207, -3.039, 8.783], [-4.603, 3.037, 8.783], [-4.603, -0.001, 8.783], [-10.117, -4.557, 9.692], [-5.513, -1.519, 9.692], [-5.513, -4.557, 9.692], [-10.117, -7.596, 9.692], [-5.513, 1.519, 9.692], [-12.454, -6.076, 10.257], [-7.849, -3.034, 10.271], [-7.854, -6.083, 10.259], [-3.244, 0.002, 10.26], [-3.247, -3.049, 10.255], [-11.505, -4.571, 11.106], [-6.874, -1.521, 11.117], [-6.875, -4.557, 11.072], [-2.284, 1.525, 11.097], [-2.286, -1.521, 11.101], [-10.505, -6.08, 11.957], [-5.92, -3.07, 12.007], [-10.525, -3.042, 11.916], [-1.321, 0.026, 11.967], [-5.898, -0.002, 11.903], [-8.182, -7.614, 12.689], [-8.184, -1.51, 12.666], [-8.103, -4.573, 12.632], [-3.538, 1.545, 12.66], [-3.545, -1.539, 12.648], [-9.185, -6.049, 13.407], [-4.621, -3.036, 13.505], [-9.208, -3.078, 13.303], [-0.066, -0.019, 13.448], [-4.621, 0.006, 13.361], [-10.062, -4.542, 14.192], [-5.509, -1.485, 14.197], [-5.465, -4.714, 14.357], [-10.098, -7.5, 14.359], [-5.562, 1.489, 14.163], [-12.416, -5.623, 16.559], [-14.729, -4.155, 16.343], [-17.03, -7.632, 16.545], [-19.353, -11.134, 16.333], [-14.738, -9.172, 16.585], [-21.635, -9.637, 16.572], [-10.114, -4.597, 16.589], [-12.442, -3.074, 16.636], [-14.709, -6.662, 16.663], [-17.049, -10.134, 16.652], [-17.056, -5.127, 16.64], [-19.319, -8.634, 16.684], [-11.278, -3.859, 18.577], [-13.583, -2.31, 18.584], [-15.881, -5.88, 18.59], [-18.186, -9.404, 18.613], [-13.57, -7.386, 18.618], [-20.5, -7.897, 18.613], [-15.863, -3.358, 18.587], [-13.586, -4.843, 18.601], [-15.881, -8.397, 18.642], [-18.209, -11.929, 18.594], [-18.187, -6.888, 18.648], [-20.482, -10.442, 18.602], [-12.429, -5.618, 20.642], [-14.732, -4.098, 20.642], [-17.034, -7.643, 20.642], [-19.336, -11.188, 20.642], [-14.732, -9.162, 20.642], [-21.638, -9.668, 20.642], [-10.127, -4.605, 20.642], [-12.429, -3.086, 20.642], [-14.732, -6.63, 20.642], [-17.034, -10.175, 20.642], [-17.034, -5.111, 20.642], [-19.336, -8.656, 20.642], [-11.278, -3.845, 22.662], [-13.58, -2.326, 22.662], [-15.883, -5.871, 22.662], [-18.185, -9.415, 22.662], [-13.58, -7.39, 22.662], [-20.487, -7.896, 22.662], [-15.883, -3.339, 22.662], [-13.58, -4.858, 22.662], [-15.883, -8.403, 22.662], [-18.185, -11.947, 22.662], [-18.185, -6.884, 22.662], [-20.487, -10.428, 22.662]]}, "structure_relaxed_by_DFT": {"cell_angstrom": [[-4.604, 3.038, 0.0], [-9.209, -9.115, 0.0], [0.0, 0.0, 28.163]], "elements": ["F", "F", "F", "F", "F", "Mg", "Mg", "Mg", "Mg", "Mg", "F", "F", "F", "F", "F", "F", "F", "F", "F", "F", "Mg", "Mg", "Mg", "Mg", "Mg", "F", "F", "F", "F", "F", "F", "F", "F", "F", "F", "Mg", "Mg", "Mg", "Mg", "Mg", "F", "F", "F", "F", "F", "F", "F", "F", "F", "F", "Mg", "Mg", "Mg", "Mg", "Mg", "F", "F", "F", "F", "F", "Al", "Al", "Al", "Al", "Al", "Al", "Ni", "Ni", "Ni", "Ni", "Ni", "Ni", "Al", "Al", "Al", "Al", "Al", "Al", "Ni", "Ni", "Ni", "Ni", "Ni", "Ni", "Al", "Al", "Al", "Al", "Al", "Al", "Ni", "Ni", "Ni", "Ni", "Ni", "Ni", "Al", "Al", "Al", "Al", "Al", "Al", "Ni", "Ni", "Ni", "Ni", "Ni", "Ni"], "positions_angstrom": [[-12.186, -6.079, 5.5], [-7.582, -3.041, 5.5], [-7.582, -6.079, 5.5], [-2.977, -0.003, 5.5], [-7.582, -0.003, 5.5], [-11.575, -4.56, 6.459], [-6.971, -1.522, 6.459], [-6.971, -4.56, 6.459], [-2.367, 1.516, 6.459], [-2.367, -1.522, 6.459], [-10.506, -6.078, 7.314], [-5.902, -3.04, 7.314], [-10.506, -3.04, 7.314], [-1.298, -0.002, 7.314], [-5.902, -0.002, 7.314], [-8.266, -7.597, 7.907], [-8.266, -1.52, 7.907], [-8.266, -4.559, 7.907], [-3.661, 1.518, 7.907], [-3.661, -1.52, 7.907], [-9.207, -6.077, 8.783], [-4.603, -3.039, 8.783], [-9.207, -3.039, 8.783], [-4.603, 3.037, 8.783], [-4.603, -0.001, 8.783], [-10.117, -4.557, 9.692], [-5.513, -1.519, 9.692], [-5.513, -4.557, 9.692], [-10.117, -7.596, 9.692], [-5.513, 1.519, 9.692], [-12.44, -6.072, 10.227], [-7.837, -3.035, 10.238], [-7.841, -6.086, 10.232], [-3.23, 0.0, 10.232], [-3.237, -3.047, 10.228], [-11.505, -4.57, 11.125], [-6.884, -1.523, 11.13], [-6.877, -4.559, 11.079], [-2.289, 1.524, 11.101], [-2.283, -1.519, 11.116], [-10.506, -6.088, 11.933], [-5.931, -3.073, 11.987], [-10.522, -3.036, 11.908], [-1.324, 0.034, 11.959], [-5.89, -0.005, 11.863], [-8.217, -7.614, 12.644], [-8.22, -1.51, 12.63], [-8.129, -4.57, 12.595], [-3.557, 1.546, 12.622], [-3.565, -1.545, 12.614], [-9.196, -6.045, 13.394], [-4.645, -3.036, 13.503], [-9.212, -3.081, 13.328], [-0.074, -0.019, 13.466], [-4.629, 0.004, 13.337], [-10.128, -4.552, 14.119], [-5.553, -1.474, 14.131], [-5.476, -4.71, 14.367], [-10.092, -7.487, 14.373], [-5.593, 1.476, 14.099], [-12.425, -5.62, 16.54], [-14.743, -4.16, 16.333], [-17.037, -7.628, 16.525], [-19.362, -11.129, 16.327], [-14.75, -9.174, 16.573], [-21.644, -9.632, 16.546], [-10.12, -4.6, 16.598], [-12.453, -3.069, 16.649], [-14.721, -6.664, 16.687], [-17.059, -10.137, 16.666], [-17.067, -5.121, 16.653], [-19.326, -8.634, 16.706], [-11.285, -3.854, 18.573], [-13.588, -2.304, 18.586], [-15.887, -5.865, 18.591], [-18.191, -9.406, 18.618], [-13.571, -7.375, 18.622], [-20.51, -7.896, 18.614], [-15.866, -3.35, 18.573], [-13.593, -4.834, 18.592], [-15.884, -8.382, 18.625], [-18.217, -11.925, 18.586], [-18.193, -6.886, 18.636], [-20.485, -10.438, 18.586], [-12.436, -5.613, 20.635], [-14.738, -4.093, 20.635], [-17.04, -7.638, 20.635], [-19.342, -11.183, 20.635], [-14.738, -9.157, 20.635], [-21.645, -9.664, 20.635], [-10.134, -4.6, 20.635], [-12.436, -3.081, 20.635], [-14.738, -6.625, 20.635], [-17.04, -10.17, 20.635], [-17.04, -5.106, 20.635], [-19.342, -8.651, 20.635], [-11.285, -3.84, 22.655], [-13.587, -2.321, 22.655], [-15.889, -5.866, 22.655], [-18.191, -9.41, 22.655], [-13.587, -7.385, 22.655], [-20.494, -7.891, 22.655], [-15.889, -3.334, 22.655], [-13.587, -4.853, 22.655], [-15.889, -8.398, 22.655], [-18.191, -11.942, 22.655], [-18.191, -6.878, 22.655], [-20.494, -10.423, 22.655]]}, "run_times": ["search of a film's placings with PET-MAD (108 atoms): 102 s on 16 vCPUs (AMD EPYC).", "r²SCAN+rVV10 relaxation of a slab, 5 runs (48 to 108 atoms): 61 to 169 s each on 16 vCPUs (AMD EPYC, Intel Xeon).", "r²SCAN+rVV10 levels of a slab (108 atoms): 69 s on 16 vCPUs (Intel Xeon)."]}